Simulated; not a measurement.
{"formula": "Sr2Pt5Zn5", "space_group": "Pmmm", "property": "electric field gradients and quadrupole couplings", "method": {"name": "r²SCAN", "program": "dft", "known_error": "These runs use's own PAW data, which differ from the ground state's."}, "notes": ["The gradients are for atoms at rest. Vzz is the tensor's principal value of largest size. A coupling is the size of eQVzz/h, for the isotope's tabulated quadrupole moment Q (Stone, IAEA, INDC(NDS)-0833, 2021). A site's number counts its element's sites in the structure's order.", "Spin–orbit coupling is left out, which can move the gradients at and beside Pt. In our tests it moved some heavy elements' by next to nothing, and Bi's in Bi₂Se₃ by over half."], "caution": "Some of these results are doubtful; see the notes after them.", "structure": {"cell": {"a": 4.16, "b": 5.455, "c": 9.687}, "sites": [["Sr", "1a", 0, 0, 0], ["Sr", "1g", 0, 0.5, 0.5], ["Pt", "1d", 0.5, 0, 0.5], ["Pt", "2q", 0, 0, 0.3168], ["Pt", "2r", 0, 0.5, 0.1673], ["Zn", "1f", 0.5, 0.5, 0], ["Zn", "4v", 0.5, 0.2493, 0.2528]], "relaxed_in": "r²SCAN", "starting_structure": "a calculated one from the Alexandria database"}, "values": {"sites": {"Sr1": {"Vzz_1e21_V_per_m2": 15.2, "asymmetry": 0.05, "isotope": "87Sr", "quadrupole_coupling_size_MHz": 112, "highest_NQR_line_MHz": 18.7}, "Sr2": {"Vzz_1e21_V_per_m2": 11.6, "asymmetry": 0.07, "isotope": "87Sr", "quadrupole_coupling_size_MHz": 85.9, "highest_NQR_line_MHz": 14.3}, "Pt1": {"Vzz_1e21_V_per_m2": 22.9, "asymmetry": 0.37, "Vzz_axis": "along b"}, "Pt2": {"Vzz_1e21_V_per_m2": -9.77, "asymmetry": 0.7, "Vzz_axis": "along a"}, "Pt3": {"Vzz_1e21_V_per_m2": 2.91, "asymmetry": 0.75, "Vzz_axis": "along c"}, "Zn1": {"Vzz_1e21_V_per_m2": 8.88, "asymmetry": 0.41, "isotope": "67Zn", "quadrupole_coupling_size_MHz": 26.2, "highest_NQR_line_MHz": 7.62}, "Zn2": {"Vzz_1e21_V_per_m2": 9.11, "asymmetry": 0.27, "isotope": "67Zn", "quadrupole_coupling_size_MHz": 26.9, "highest_NQR_line_MHz": 7.95}}}, "ground_state": {"method": "r²SCAN", "program": "dft", "energy_above_hull_meV_per_atom": 67, "magnetic_order": "none"}, "notes_on_the_results": {"notes": ["By Löwdin's projections in the DFT code, Pt1's d orbitals hold 9.22 electrons, and dxy + dx²−y² − (dxz + dyz)/2 − dz² is −0.10, with z along the axis of Vzz; Pt2's d orbitals hold 9.27 electrons, and dxy + dx²−y² − (dxz + dyz)/2 − dz² is +0.09, with z along the axis of Vzz; Pt3's d orbitals hold 9.31 electrons, and dxy + dx²−y² − (dxz + dyz)/2 − dz² is −0.03, with z along the axis of Vzz. These counts move charge from anions to cations, so they compare only between sites with like neighbours, and to about 0.03 electron. A positive imbalance makes Vzz more positive, but uneven p orbitals, which aren't counted, often outweigh it.", "The gradient at Pt1, Pt2 and Pt3 is what is left of large parts that cancel.", "At Sr1, Sr2, Zn1 and Zn2, a coarser mesh of k-points may change the gradient by up to a quarter, or by 0.04 × 10²¹ V/m² where it is small.", "We haven't compared a gradient at Pt1, Pt2 and Pt3 with measurement, so the known error doesn't cover it."]}, "run_times": {"this_property": ["r²SCAN single point with electric field gradients (12 atoms, 880 k-points): 64 s on 4 vCPUs (Intel Xeon).", "r²SCAN single point with electric field gradients on a coarser k-mesh as a check (12 atoms, 392 k-points): 90 s on 4 vCPUs (Intel Xeon).", "r²SCAN single point (12 atoms, 392 k-points): 1.7 min on 4 vCPUs (Intel Xeon).", "Together these used 17 vCPU-minutes."]}}